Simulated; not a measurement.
{"formula": "Ca2MgPd4Sb3", "space_group": "P-4m2", "property": "optical response and colour of a metal", "method": {"name": "r²SCAN", "program": "dft", "known_error": "In our tests on 21 metals, its reflectance near 633 nm missed the measured one by 4 percentage points in the median, but by 19 to 28 in copper, TiN and AuAl₂, and in an earlier test by 38 in VN."}, "notes": ["The spectrum is that of independent particles, without local fields or spin–orbit coupling. The free electrons' damping isn't calculated, but taken as 0.1 eV. The transitions between bands are smeared by 0.1 eV, and their lifetimes, which would smooth peaks and dips, are left out.", "A reflectance is a flat surface's at normal incidence, and the colour is that of its mirror reflection in daylight. They and ε are means over polarisations. The film is free-standing and has that mean ε, and the sunlight is AM1.5G. The sphere is far smaller than the wavelength, and a value for a range is a mean over photon energy. The dip is the lowest clear local minimum from 390 to 750 nm, and its place is only rough.", "The lowest plasmon is taken as the first energy at which ε₁ rises through zero with an ε₂ under 2, or under 5 if that zero is sharp. The strongest peak of energy loss can lie far higher. Over 8 eV ε₁ often grazes zero, so the plasmon can be many eV wide, and another zero could have counted. Its energy hasn't been tested against measurement."], "structure": {"cell": {"a": 4.429, "c": 11.118}, "sites": [["Ca", "2g", 0, 0.5, 0.2634], ["Mg", "1a", 0, 0, 0], ["Pd", "1c", 0.5, 0.5, 0.5], ["Pd", "1d", 0, 0, 0.5], ["Pd", "2g", 0, 0.5, 0.8656], ["Sb", "1b", 0.5, 0.5, 0], ["Sb", "2g", 0, 0.5, 0.6342]], "relaxed_in": "r²SCAN", "starting_structure": "a calculated one from the Alexandria database"}, "values": {"unscreened_plasma_energy_of_free_electrons_eV": 4.15, "least_unscreened_plasma_energy_over_polarisations_eV": 3.99, "polarisation_of_plasmon_and_onset": "none, as they are those of the mean ε", "lowest_plasmon_eV": 13.29, "interband_onset_eV": null, "reflectance_percent": {"450 nm": 35, "550 nm": 50, "633 nm": 52, "650 nm": 53}, "permittivity_at_633_nm": {"ε1": -5.0, "ε2": 8.3}, "dip_in_reflectance": {"wavelength_nm": 440, "reflectance_percent": 34}, "interband_ε2": {"0.5 eV": 64, "0.75 eV": 38, "1 eV": 21, "1.25 eV": 15, "1.5 eV": 18, "2 eV": 7.7, "3 eV": 8.4, "5 eV": 5.8}, "plasmonic_quality_−ε1/ε2_at_633_nm": 0.6, "colour_CIELAB": {"L*": 76, "a*": -2, "b*": 15, "C*": 15}, "sunlight_absorbed_by_an_opaque_piece_percent": 43, "daylight_through_a_10_nm_film_percent": 50, "width_of_hyperbolic_range_eV": 0.0, "absorption_of_a_small_sphere_in_water_um2_per_um3": {"400 to 700 nm": 26, "700 to 1350 nm": 8.5}, "mean_interband_ε2_from_800_to_2500_nm": 28}, "ground_state": {"method": "r²SCAN", "program": "dft", "energy_above_hull_meV_per_atom": 46, "magnetic_order": "none"}, "notes_on_the_results": {"notes": ["The free electrons' plasma energy is 4.15 eV (4.2 across c and 4.0 along c). The mean ε₁ first rises through zero at 2.41 eV, but with an ε₂ of 6.3 that is too damped to count as a plasmon. The lowest zero that is sharp, or has little loss, is the plasmon at 13.29 eV. By axis, the lowest plasmons are: none under 8 eV (a zero at 1.92 eV is too damped) across c and 2.74 eV along c.", "Up to 8 eV, the mean ε₂ of the transitions between bands has a local peak of 9.1 at 3.2 eV. It is already over 1 at 0.3 eV, the lowest energy that is looked at, so no onset is given. A clear window, in which it stays under 1 just above the plasmon, is looked for only where the plasmon lies under 5 eV.", "At 633 nm, by axis, ε is 0.37 + 8.3i across c and −16 + 8.1i along c. Depending on the polarisation, it reflects 38% across c and 81% along c, a contrast of 43 points.", "Between 0.5 and 5 eV, a small sphere of it in water absorbs with its most prominent peak at 2.52 eV, where its cross-section for each volume is 49 μm² per μm³ and ε is −3.5 + 2.5i for the polarisation that absorbs most. By 5 eV that cross-section has risen further, to 64. The sphere's plasmon needs ε₁ near −3.5 and a small ε₂.", "From 4.59 eV to 5.71 eV, ε₁ is negative for one polarisation and positive for another, and that is the widest of several such stretches. But to count as hyperbolic it has to be larger in size than ε₂ in both, and no such range is 0.05 eV wide. Within that stretch it comes nearest at 5.01 eV, where ε is 0.94 + 5.9i across c and −0.90 + 5.7i along c."]}, "run_times": {"this_property": ["r²SCAN single point with independent-particle optics (10 atoms, 294 k-points, 147-point k-mesh for the optics, 168 bands, k·p interpolation between the k-points): 64 s on 4 vCPUs (AMD EPYC)."]}}